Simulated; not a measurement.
{"formula": "Zr5Co6Zn", "space_group": "Immm", "property": "Bader charges", "method": {"name": "r²SCAN, with Bader's analysis of the density", "program": "our DFT code", "known_error": "In our tests on over 100 crystals, our DFT code's and VASP's mean charges of an element differed by 0.01 e in the median, and by about 0.3 e at most, in perchlorates, where our DFT code's match a calculation with all the electrons."}, "notes": ["Sites are numbered by element in the order of the structure's list, and are given only where an element's atoms differ by 0.05 e or more.", "A Bader charge is not an oxidation state: in a salt it's usually smaller, and in an alloy it also counts how the atoms share the space.", "Our own script averages the atoms' charges, and gives any maximum of the density on a bond between two like atoms of a non-metal or metalloid to those atoms.", "Electrons between the atoms, as in an electride, count as an atom's unless the density has a maximum there.", "The remaining notes are on the crystal's structure and ground state.", "r²SCAN puts the magnetic metals Cr, Fe and Co too low in energy beside many of their compounds, so one that has been made can seem unstable, most of all where that element is among its competing phases.", "r²SCAN can give a metal moments that are too large, or that the real one lacks, and can choose the wrong order."], "structure": {"cell": {"a": 4.445, "b": 6.33, "c": 13.362}, "sites": [["Zr", "2a", 0, 0, 0], ["Zr", "4i", 0, 0, 0.346], ["Zr", "4j", 0.5, 0, 0.1704], ["Co", "4h", 0, 0.2639, 0.5], ["Co", "8l", 0, 0.2455, 0.1689], ["Zn", "2d", 0.5, 0, 0.5]], "relaxed_in": "r²SCAN", "starting_structure": "a guess, made by putting other elements into a known structure and scaling its cell"}, "values": {"mean_charges_e": {"Zr": 1.4, "Co": -1.15, "Zn": -0.09}, "charges_of_unlike_sites_e": {"Co1": -1.11, "Co2": -1.17}, "mean_basin_volumes_Å3": {"Zr": 13.8, "Co": 17.3, "Zn": 14.9}}, "ground_state": {"method": "r²SCAN", "program": "our DFT code", "energy_above_hull_meV_per_atom": 30, "magnetic_order": "ferromagnetic"}, "run_times": {"this_property": ["Our DFT code, r²SCAN single point with Bader charges (12 atoms, 480 k-points, spin-polarised): 47 s on 16 vCPUs (AMD EPYC)."]}}